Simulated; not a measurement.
{"formula": "NiHf8Te6", "space_group": "Pmmn", "property": "Bader charges", "method": {"name": "r²SCAN, with Bader's analysis of the density", "program": "our DFT code", "known_error": "In our tests on over 100 crystals, our DFT code's and VASP's mean charges of an element differed by 0.01 e in the median, and by about 0.3 e at most, in perchlorates, where our DFT code's match a calculation with all the electrons."}, "notes": ["Sites are numbered by element in the order of the structure's list, and are given only where an element's atoms differ by 0.05 e or more.", "A Bader charge is not an oxidation state: in a salt it's usually smaller, and in an alloy it also counts how the atoms share the space.", "Our own script averages the atoms' charges, and gives any maximum of the density on a bond between two like atoms of a non-metal or metalloid to those atoms.", "Electrons between the atoms, as in an electride, count as an atom's unless the density has a maximum there.", "The values leave out spin–orbit coupling."], "caution": "The crystal's structure or ground state is in some doubt; see the notes after the results.", "structure": {"origin_choice": 2, "cell": {"a": 3.752, "b": 25.835, "c": 7.708}, "sites": [["Ni", "2a", 0.25, 0.25, 0.1582], ["Hf", "2a", 0.25, 0.25, 0.5529], ["Hf", "2b", 0.25, 0.75, 0.0811], ["Hf", "4e", 0.25, 0.1515, 0.9398], ["Hf", "4e", 0.25, 0.5529, 0.9412], ["Hf", "4e", 0.25, 0.6869, 0.7349], ["Te", "4e", 0.25, 0.0469, 0.7812], ["Te", "4e", 0.25, 0.0969, 0.2942], ["Te", "4e", 0.25, 0.668, 0.3546]], "relaxed_in": "r²SCAN", "starting_structure": "a calculated one from the Materials Cloud three-dimensional crystals database, as copied in the data set Massive Atomic Diversity"}, "values": {"mean_charges_e": {"Ni": -2.16, "Hf": 1.13, "Te": -1.15}, "charges_of_unlike_sites_e": {"Hf1": 1.12, "Hf2": 0.91, "Hf3": 0.97, "Hf4": 1.35, "Hf5": 1.18, "Te1": -1.07, "Te2": -1.11, "Te3": -1.26}, "mean_basin_volumes_Å3": {"Ni": 21.0, "Hf": 17.3, "Te": 35.6}}, "ground_state": {"method": "r²SCAN", "program": "our DFT code", "energy_above_hull_meV_per_atom": 11, "magnetic_order": "ferromagnetic", "kind_of_order_is_decided_in_this_method": false}, "notes_on_the_results": {"notes": ["The remaining notes are on the crystal's structure and ground state.", "The magnetic order is undecided, since the lowest states are too close to rank with confidence. DFT often gives a metal weak moments that the real one lacks, so this one's may not be real."]}, "run_times": {"this_property": ["Our DFT code, r²SCAN single point with Bader charges (30 atoms, 112 k-points, spin-polarised): 7.2 min on 16 vCPUs (AMD EPYC)."]}}